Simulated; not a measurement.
{"title": "HF breaking its H–F bond, on bare Ti(0001)", "sort": "an etchant's dissociation", "process": "chemical etching, by neutral molecules or atoms in a vacuum, with no ions, light or solvent", "equation": "the surface + HF(g) → F (on 3 Ti) + H (on 3 Ti)", "notation": "A star marks an atom that is bound to the rest of the solid, a dot a dangling bond, and (g) one molecule or atom in the gas.", "surface": "bare Ti(0001).", "molecules": ["HF, hydrogen fluoride"], "series": [{"series": "A molecule breaks one of its bonds on a bare surface (the surface: bare Ti(0001))", "what_changes": "the etchant", "here": "HF"}, {"series": "A molecule breaks one of its bonds on a bare surface (the etchant: HF)", "what_changes": "the surface and its site", "here": "bare Ti(0001)"}], "method": {"slab": "The slab was cut from the bulk crystal, with 4 atomic layers. The lowest 2 are held at the bulk's places. For this record DFT relaxed all but the 32 held atoms of the slab's 64 (Ti₆₄), in a periodic cell of 11.71 by 11.71 Å at 120° (1.19 nm²) that is 22.5 Å high.", "dft": "Plane-wave PAW DFT, with a cutoff of 570 eV (around which the plane waves fade out), a 3×3 mesh of k-points centred on Γ, Gaussian smearing of 0.2 eV and a dipole correction. Each gas is one molecule in a box, at the same cutoff. Structures were converged on r²SCAN+rVV10's own forces, to 0.03 eV/Å unless a doubt says otherwise, by our optimiser, in which a learned potential only chooses the next point. Each energy is then a single point with a search for lower electronic states, magnetic ones included. That search keeps the metal's magnetic order.", "search": "Paths were searched with the potential PET-MAD (PET-MAD-S 1.6, learned from r²SCAN without spin), with D3(BJ) added. From 1 choice of reacting atoms it relaxed 80 poses with the bonds half made, tried to climb from 6 of them to saddles, and drove the bonds from 10 other starts, and found 10 paths, repeats included. One of the lowest paths was then tried in DFT. A lower path, or another reaction altogether, may exist. Any barrier between the gas and the path's start wasn't searched for in DFT. Beside those counts, a second search from 28 new starts, with another learned potential, offered DFT no further path. The lowest product was sought from poses of the whole gas, and then by 338 relaxations in another learned potential, with the fragments set down at random sites or as in like cases' products. DFT relaxed 3 of the forms that those searches gave. The times that are listed leave out those searches' runs on the potentials.", "zero_point_terms": "They are harmonic, from the vibrations of 4 atoms at and around the reacting bonds, with all the others held."}, "known_errors": ["This sort of step hasn't been checked against measurements. Where 17 saddles from the same search were set against experiments, mostly for small molecules on silicon and metals, r²SCAN+rVV10's energy from the gas was off by 0.38 eV on average (70% of their mean size), and too low in 16. In a related check of 14 measured bonds of H, O, Cl and I atoms to metals, r²SCAN+rVV10 overbound by a mean 12% (28% in the four with a halogen), where RPBE erred by 5%.", "In a random 44 steps with a whole barrier, a harder search from another seed moved that by a mean 0.04 eV (3%), and lowered no highest saddle by over 0.05 eV, but in two it found only a barrier 0.3 or 0.5 eV (5 or 48%) higher. Of eight with a partial or stray path, it lowered one by 1.05 eV (75% of those barriers' mean). Of 11 with no barrier, it gave a saddle in one. ", "Energies are electronic ones, extrapolated to no smearing, with no zero-point, thermal or entropy terms and no spin–orbit coupling. They hold for this slab and coverage, and the slab's size wasn't varied for this case."], "doubts": ["Some of these results are doubtful; see the notes after them."], "reacting_bonds": {"mechanism_searched": "One H–F bond parts. The halves were drawn towards open atoms of the surface, but are free to end anywhere, or to part further.", "site_and_mechanism": "with F drawn to Ti and H to Ti", "bonds_to_break": ["F65–H66"], "pairs_that_the_search_drew_together": ["Ti49–F65", "Ti50–H66"]}, "outcome": "No barrier was found along this path. DFT followed it downhill to the reacted state. It starts 0.16 eV below the reactants apart, with the gas's nearest atom 3.2 Å from one of the surface's. The lowest product found is another form of F (on 3 Ti) + H (on 3 Ti).", "values": [{"quantity": "barrier from the path's start to its end", "definition": "No saddle was found, in r²SCAN+rVV10. The other methods didn't test that.", "eV": {"r²SCAN+rVV10": 0.0}}, {"quantity": "reaction energy", "definition": "The energy of the path's end less that of the reactants apart. It's negative where the step releases energy. The product is the minimum in which this path ends, and may not be the lowest.", "eV": {"r²SCAN+rVV10": -3.91, "rev-vdW-DF2": -3.7, "RPBE": -3.14}, "zero_point_term_to_add_eV": {"r²SCAN+rVV10": -0.01}}, {"quantity": "reaction energy to the lowest product found", "definition": "The energy of the same bond's splitting, to the lowest product of a separate search over sites and conformers, which a learned potential proposed and DFT relaxed. No path to that product was calculated. This case's series take this value. In it F65 is bonded to Ti54, Ti49 and Ti50; H66 is bonded to Ti62, Ti61 and Ti50.", "eV": {"r²SCAN+rVV10": -4.11, "rev-vdW-DF2": -3.94, "RPBE": -3.36}}], "notes": ["rev-vdW-DF2's values are less sure, since the program warned of the surface before the step and the path's end (unconfirmed state).", "In rev-vdW-DF2 the atoms' moments differ much from r²SCAN+rVV10's in the surface before the step and the path's end.", "In RPBE the atoms' moments differ much from r²SCAN+rVV10's in the surface before the step and the path's end."], "states": {"about": "All of these are r²SCAN+rVV10's, unless a key names another method. An atom's number is its place in the cell, and a bonded neighbour is any atom within about 1.3 times the sum of the covalent radii, which at a saddle can be a mere contact. Energies count from the surface before the step, with any arriving gas far away. Stiff vibrations are the harmonic ones above 1300 cm⁻¹, of the atoms around the reacting bonds alone. Bader's charges are left out where their basins were doubtful, and on a slab with covalent bonds between like atoms, where their signs can mislead. Löwdin's are on another scale, and are too positive by the electrons that their orbitals miss, as their mean shows. Atoms' moments are Hirshfeld's. Where a molecule has no bound empty level, its LUMO is a state of its box. A d band's centre is taken from 10 eV below the Fermi level to 5 eV above. The dipole is the whole cell's, and is positive where its positive end is on top.", "in_order": [{"state": "the surface before the step", "is": "a minimum", "bonded_neighbours_Å": {"Ti49": "9 Ti at 2.77 to 2.93", "Ti50": "9 Ti at 2.77 to 2.93"}, "loewdin_charges_e": {"Ti49": 0.2, "Ti50": 0.2, "mean of all atoms": 0.18}, "moments_muB": {"cell": 0.58, "Ti49": -1.5, "Ti50": -1.5}, "work_function_eV": 4.06, "d_band_centres_from_the_fermi_level_eV": {"Ti49": 1.01, "Ti50": 1.01}, "cell's_moment_by_method_muB": {"r²SCAN+rVV10": 0.6, "rev-vdW-DF2": 13.9, "RPBE": 1.9}, "dipole_e_Å": 0.01}, {"state": "the arriving gas", "is": "a molecule of HF", "lengths_Å": {"F65–H66": 0.92}, "stiff_vibrations_per_cm": [4095], "bonded_neighbours_Å": {"F65": "H66 0.92", "H66": "F65 0.92"}, "bader_charges_e": {"F65": -0.72, "H66": 0.72}, "loewdin_charges_e": {"F65": -0.46, "H66": 0.53, "mean of all atoms": 0.04}, "homo_lumo_gap_eV": {"r²SCAN+rVV10": 9.73}}, {"state": "the path's start", "is": "no minimum, but the point from which DFT's free relaxation began, as the potential's search placed it", "energy_eV": -0.16, "lengths_Å": {"F65–H66": 0.93, "Ti49–F65": 3.81, "Ti50–H66": 3.21}}, {"state": "the path's end", "is": "a minimum", "energy_eV": -3.91, "lengths_Å": {"F65–H66": 3.39, "Ti49–F65": 2.1, "Ti50–H66": 1.97}, "bonded_neighbours_Å": {"Ti49": "H66 1.98, F65 2.10, 9 Ti at 2.84 to 2.97", "Ti50": "H66 1.97, 9 Ti at 2.78 to 2.96", "F65": "Ti64 2.10, Ti52 2.10, Ti49 2.10", "H66": "Ti54 1.97, Ti50 1.97, Ti49 1.98"}, "loewdin_charges_e": {"Ti49": 0.44, "Ti50": 0.28, "F65": -0.51, "H66": -0.34, "mean of all atoms": 0.17}, "moments_muB": {"cell": 2.49, "Ti49": -0.97, "Ti50": -1.23, "F65": -0.09, "H66": -0.06}, "work_function_eV": 4.07, "dipole_e_Å": 0.0, "other_bonds_since_the_reactants": "Ti49–H66, Ti52–F65, Ti54–H66 and Ti64–F65 formed"}]}, "structures": {"about": "Positions in Å of the reacting groups and the atoms that hold them, with the vacuum along +z. The minima and saddles are r²SCAN+rVV10's. The slab is periodic in its plane, so two bonded atoms may be printed a cell apart.", "the path's start": "Ti49 1.46 0.85 12.98; Ti50 0.00 3.38 12.97; Ti52 2.92 -1.68 12.98; Ti54 2.92 3.38 12.97; Ti64 0.00 -1.69 12.97; F65 0.52 2.02 16.48; H66 1.08 2.39 15.83", "the path's end": "Ti49 1.46 0.85 13.08; Ti50 0.03 3.36 13.00; Ti52 2.89 -1.66 13.03; Ti54 2.90 3.36 13.00; Ti64 0.03 -1.66 13.03; F65 1.46 -0.84 14.33; H66 1.46 2.55 14.09"}, "notes_on_the_results": {"doubts": ["This slab's lowest state is magnetic in r²SCAN+rVV10, and more weakly so in RPBE, which wasn't checked against a measurement.", "The program warned of the lowest product in rev-vdW-DF2 (unconfirmed state)."]}, "run_times": ["search for the step's paths with the learned potential PET-MAD and D3(BJ) (66 atoms): 272 s on 16 vCPUs (AMD EPYC).", "starts for a second search with the learned potential PET-MAD and D3(BJ) (66 atoms): 169 s on 8 vCPUs (AMD EPYC).", "searches for saddles and their ends with a learned potential, and not DFT (66 atoms): 18 s on one shared H100.", "r²SCAN+rVV10 relaxation, with the learned potential PET-MAD choosing the steps, 4 runs (64 to 66 atoms): 506 to 856 s each on 32 vCPUs (AMD EPYC 9755, Intel Xeon, Intel Xeon 6975P-C).", "r²SCAN+rVV10 single point, with a search for lower electronic states, 6 runs (64 to 66 atoms): 394 to 578 s each on 32 vCPUs (AMD EPYC 9755, Intel Xeon, Intel Xeon 6975P-C).", "r²SCAN+rVV10 relaxation of a molecule in the DFT code, with the learned potential PET-MAD choosing the steps (2 atoms): 11 s on 8 vCPUs (AMD EPYC).", "r²SCAN+rVV10 single point of a molecule in the DFT code, with a search for lower electronic states (2 atoms): 17 s on 8 vCPUs (AMD EPYC).", "r²SCAN+rVV10 search for saddles and their ends in the DFT code, with the learned potential PET-MAD choosing the steps (66 atoms): 2,480 s on 32 vCPUs (Intel Xeon).", "rev-vdW-DF2 single point, with a search for lower electronic states, 3 runs (64 to 66 atoms): 698 to 1,132 s each on 32 vCPUs (AMD EPYC 9755, Intel Xeon).", "RPBE single point, with a search for lower electronic states, 3 runs (64 to 66 atoms): 176 to 392 s each on 32 vCPUs (AMD EPYC, AMD EPYC 9755).", "rev-vdW-DF2 single point of a molecule in the DFT code, with a search for lower electronic states (2 atoms): 9 s on 8 vCPUs (AMD EPYC).", "RPBE single point of a molecule in the DFT code, with a search for lower electronic states (2 atoms): 6 s on 8 vCPUs (AMD EPYC).", "r²SCAN+rVV10 force constants by finite differences in the DFT code, 2 runs (64 to 66 atoms): 916 to 1,100 s each on 32 vCPUs (Intel Xeon).", "r²SCAN+rVV10 force constants by finite differences in the DFT code (2 atoms): 25 s on 8 vCPUs (AMD EPYC)."]}